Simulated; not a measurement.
{"formula": "Bi2OF4", "space_group": "C2/c", "property": "dielectric response", "method": {"name": "r²SCAN perturbation theory, at 0 K", "program": "dft", "known_error": "In our tests of r²SCAN on salts of Pb or Bi, without spin–orbit coupling, the static permittivity was typically 17% from the measured one and up to 68% (12 crystals), and no electronic permittivity under 10 was compared with a measurement."}, "notes": ["The indices and the reflectance, at normal incidence, hold well below the gap and above the vibrations, and the polarisability is by Clausius and Mossotti's relation. A single permittivity is a mean over directions, and the single index and the reflectance follow from the mean electronic permittivity. The principal indices are listed lowest first, and the birefringence is their spread.", "Tensors have x along a and y in the plane of a and b, and a Born tensor is that of the atom at its site's listed position, with a row for each direction of the field. An element's sites are numbered in the structure's order.", "The listed frequencies are harmonic, at Γ and transverse, with each degenerate set given once. Stability away from Γ wasn't calculated.", "The remaining notes are on the crystal's structure and ground state.", "With spin–orbit coupling a gap in r²SCAN is usually too narrow, so it needn't be nearer the real one than the gap without."], "caution": "The crystal's structure or ground state is in some doubt; see the notes after the results.", "values": {"static_permittivity": 27.9, "electronic_permittivity": 3.8, "ionic_permittivity": 24.1, "refractive_index": 1.95, "principal_refractive_indices": [1.921, 1.94, 1.986], "birefringence": 0.065, "reflectance_below_the_gap": 0.104, "electronic_polarisability_Å3_per_formula_unit": 11.3, "static_permittivity_tensor": [[21.1, 0, -1.8], [0, 32.1, 0], [-1.8, 0, 30.6]], "electronic_permittivity_tensor": [[3.71, 0, -0.06], [0, 3.76, 0], [-0.06, 0, 3.93]], "born_charges_e": [{"site": "Bi", "mean": 4.41, "tensor": [[4.3, 0.04, -0.04], [-0.23, 4.35, 0.49], [-0.1, 0.25, 4.56]]}, {"site": "O", "mean": -2.4, "tensor": [[-2.1, 0, 0.29], [0, -2.19, 0], [0.12, 0, -2.91]]}, {"site": "F1", "mean": -1.6, "tensor": [[-1.55, -0.1, 0.23], [-0.2, -1.83, -0.67], [0.28, -0.6, -1.41]]}, {"site": "F2", "mean": -1.61, "tensor": [[-1.7, 0.44, -0.33], [0.38, -1.43, -0.34], [-0.24, -0.52, -1.69]]}], "infrared_active_frequencies_cm-1": [64, 71, 105, 132, 157, 162, 166, 190, 195, 201, 240, 252, 270, 311, 334, 335, 487, 495], "permittivity_that_each_adds": [1.92, 2.38, 1.58, 5.14, 6.18, 0.95, 0.98, 3.37, 0.06, 0.65, 0.06, 0.19, 0.07, 0.12, 0.27, 0.04, 0.07, 0.08], "other_optical_frequencies_cm-1": [55, 71, 76, 103, 115, 146, 156, 159, 180, 203, 242, 242, 256, 266, 282, 302, 316, 372, 413, 419, 515], "highest_polar_longitudinal_frequency_cm-1": 529}, "structure": {"cell": {"a": 13.236, "b": 5.98, "c": 5.488, "beta": 115.07}, "sites": [["Bi", "8f", 0.1086, 0.2186, 0.1437], ["O", "4e", 0, 0.9817, 0.25], ["F", "8f", 0.0765, 0.3597, 0.5109], ["F", "8f", 0.2246, -0.013, 1.0075]], "relaxed_in": "r²SCAN", "starting_structure": "a calculated one from the Materials Project"}, "ground_state": {"method": "r²SCAN", "program": "dft", "energy_above_hull_meV_per_atom": 0, "magnetic_order": "none"}, "notes_on_the_results": {"notes": ["Light that passes straight through the layers has indices of 1.940 and 1.984, which differ by 0.044.", "For a field straight across the layers the static permittivity is 21.4. Of the 24.1 that the ions add to the mean permittivity, 6.18 comes from the vibration at 157 cm⁻¹ (kinetic energy 82% F and 13% Bi), 5.14 from that at 132 cm⁻¹ (49% F and 49% Bi) and 3.37 from that at 190 cm⁻¹ (69% F, 16% Bi and 15% O). The lowest vibration that adds 0.1 or more is at 64 cm⁻¹ (96% F), and adds 1.92. The polar vibrations' mean frequency, weighted by what each adds and taken over inverse squares, is 115 cm⁻¹.", "The lowest optical vibration's kinetic energy is 92% Bi, and the highest one's 93% O.", "The structure's symmetry forbids piezoelectricity.", "The remaining notes are on the crystal's structure and ground state.", "The crystal's relaxation moved far from the starting structure.", "Without spin–orbit coupling, a wide gap in r²SCAN of an oxide of Bi is typically within about 10% of the measured edge of absorption."]}, "run_times": {"this_property": ["r²SCAN DFPT Γ-point phonons, permittivity and Born charges with their ground state (14 atoms, 48 k-points, further k-points of its own for the field's response): 40 s on 16 vCPUs (Intel Xeon)."]}}